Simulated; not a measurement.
{"formula": "SrGa4Sn2", "space_group": "C2/c", "property": "Mössbauer parameters", "of": {"nucleus": "119Sn"}, "method": {"name": "r²SCAN", "program": "dft", "known_error": "In our tests its isomer shifts missed 27 measured ones by 0.12 mm/s on average, and its splittings were typically a quarter off, and too large for tin(II)."}, "notes": ["The parameters are for atoms at rest. Velocities are for the γ ray of 23.87 keV. The splitting has the sign of eQVzz, for the excited level's tabulated quadrupole moment Q of −132 mb (Stone, IAEA, INDC(NDS)-0833, 2021).", "The isomer shift is against CaSnO₃ or SnO₂, from the density at the nucleus by a straight line that is fitted to the measured shifts of 27 sites. How well it ranks similar crystals hasn't been tested.", "Spin–orbit coupling is left out, which can move the gradients at and beside Sn. In our tests it moved some heavy elements' by next to nothing, and Bi's in Bi₂Se₃ by over half.", "The remaining notes are on the crystal's structure and ground state.", "r²SCAN puts grey tin, the reference for Sn, about 0.1 eV per atom too far below white tin, the metal (against the real difference in Mehl et al., arXiv:2010.07168). So a metal's formation energy can be about 0.1 eV too high for each Sn atom, as our fit to measured intermetallics also finds, with a wide scatter. That changes its energy above the hull only where elemental Sn is a competing phase."], "caution": "The crystal's structure or ground state is in some doubt; see the notes after the results.", "values": {"sites": {"Sn": {"isomer_shift_mm_per_s": 2.34, "quadrupole_splitting_mm_per_s": 1.45, "Vzz_1e21_V_per_m2": -17.3, "asymmetry": 0.19, "Vzz_axis": "towards a neighbouring Ga"}}}, "structure": {"cell": {"a": 16.099, "b": 6.346, "c": 6.388, "beta": 90.3}, "sites": [["Sr", "4e", 0, 0.2468, 0.25], ["Ga", "8f", 0.082, 0.2643, 0.7553], ["Ga", "8f", 0.1662, 0.4254, 0.0783], ["Sn", "8f", 0.1775, 0.0776, 0.4132]], "relaxed_in": "r²SCAN", "starting_structure": "a calculated one from the Alexandria database"}, "ground_state": {"method": "r²SCAN", "program": "dft", "energy_above_hull_meV_per_atom": 120, "magnetic_order": "none"}, "notes_on_the_results": {"notes": ["By Löwdin's projections, Sn's valence shell holds 1.37 s and 2.39 p electrons, of which the p orbital along the axis of Vzz holds 0.92 electrons, and the two across it 0.74 each on average. These counts move charge from anions to cations, so they compare only between sites with like neighbours, and to about 0.03 electron. In our tests an imbalance of under 0.2 electron followed the gradient poorly. In a few test crystals an s electron was worth about +3.6 mm/s of shift, and a p electron −0.4.", "The remaining notes are on the crystal's structure and ground state.", "Started from a learned potential's guess instead, DFT relaxes the crystal into another form, with space group C2/c and 24.22 Å³ per atom, which is 18 meV per atom lower, and which the energy above the hull doesn't count."]}, "run_times": {"this_property": ["r²SCAN single point with electric field gradients, 2 runs (14 atoms): 13 s (270 k-points) and 15 s (560 k-points) on 16 vCPUs (AMD EPYC).", "r²SCAN single point (14 atoms, 270 k-points): 22 s on 16 vCPUs (AMD EPYC).", "Together these used 13 vCPU-minutes."]}}